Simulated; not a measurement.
{"formula": "CeSb", "space_group": "Fm-3m", "property": "Mössbauer parameters", "of": {"nucleus": "121Sb"}, "method": {"name": "r²SCAN+rVV10", "program": "dft", "known_error": "In our tests its isomer shifts missed 16 measured ones by 0.5 mm/s on average, and its quadrupole couplings missed 83 measured ones of various elements, three of them Sb's, by 10% in the median."}, "notes": ["The parameters are for atoms at rest. Velocities are for the γ ray of 37.13 keV. The coupling is eQVzz, for the ground level's tabulated quadrupole moment Q of −543 mb (Stone, IAEA, INDC(NDS)-0833, 2021).", "The hyperfine field rests on the calculated magnetic order, leaves out its orbital and dipolar parts, and isn't given as a value. At Sb in Pd₂MnSb it was 15% too large (Phys. Rev. C 13, OSTI 7362589).", "The isomer shift is against InSb, from the density at the nucleus by a straight line that is fitted to the measured shifts of 16 sites. In our tests that line put InSb itself at +0.47 mm/s, and not at zero. How well it ranks similar crystals hasn't been tested.", "Spin–orbit coupling is left out, which can move the gradients at and beside Ce and Sb. In our tests it moved some heavy elements' by next to nothing, and Bi's in Bi₂Se₃ by over half.", "The gradients are those of the magnetic state, whose order, uneven filling of the orbitals or slight distortion can give a site a gradient or an asymmetry that the structure's symmetry forbids.", "The remaining notes are on the crystal's structure and ground state.", "r²SCAN leaves the 4f electron of trivalent Ce at the Fermi level, which can make an insulator a metal. A partly filled 4f shell has several states in r²SCAN, and a calculation can end in one that is up to 0.1 eV per atom above the lowest.", "r²SCAN+rVV10 can give a metal moments that are too large, or that the real one lacks, and can choose the wrong order."], "caution": "The crystal's structure or ground state is in some doubt; see the notes after the results.", "values": {"sites": {"Sb": {"isomer_shift_mm_per_s": 1.06, "quadrupole_coupling_mm_per_s": -0.01, "Vzz_1e21_V_per_m2": 0.018, "asymmetry": 0, "Vzz_axis": "along ⟨111⟩", "contact_hyperfine_field_T": null}}}, "structure": {"cell": {"a": 6.451}, "sites": [["Ce", "4a", 0, 0, 0], ["Sb", "4b", 0.5, 0.5, 0.5]], "relaxed_in": "r²SCAN+rVV10", "starting_structure": "a calculated one from the Materials Project"}, "ground_state": {"method": "r²SCAN+rVV10", "program": "dft", "energy_above_hull_meV_per_atom": 0, "magnetic_order": "antiferromagnetic", "kind_of_order_is_decided_in_this_method": false}, "notes_on_the_results": {"notes": ["At Sb the calculation gives a contact hyperfine field of zero.", "By Löwdin's projections, Sb's valence shell holds 1.55 s and 3.90 p electrons, of which the p orbital along the axis of Vzz holds 1.30 electrons, and the two across it 1.30 each on average. These counts move charge from anions to cations, so they compare only between sites with like neighbours, and to about 0.03 electron. In our tests an imbalance of under 0.2 electron followed the gradient poorly. In a few test crystals an s electron was worth about −19 mm/s of shift, and a p electron +1.", "The structure's symmetry would allow no gradient at Sb, but the magnetic order, or a distortion too slight to be shown, breaks that symmetry.", "The remaining notes are on the crystal's structure and ground state.", "The magnetic order is undecided, since the lowest states are too close to rank with confidence."]}, "run_times": {"this_property": ["r²SCAN+rVV10 single point with electric field gradients, 2 runs (4 atoms, spin-polarised): 33 s (2,916 k-points) and 79 s (8,000 k-points) on 16 vCPUs (AMD EPYC).", "r²SCAN+rVV10 single point (4 atoms, 1,728 k-points, spin-polarised): 30 s on 16 vCPUs (AMD EPYC).", "Together these used 38 vCPU-minutes."]}}